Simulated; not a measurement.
{"formula": "Tl2HgNpI6", "space_group": "R3", "property": "orbital make-up of the electronic states", "method": {"name": "r²SCAN+U (U = 1 eV on Np), with Löwdin's projections of the states", "program": "dft", "known_error": "We haven't tested it with a U on an f shell, and without a U another choice of orbitals often changes a share by 10 to 60% of itself, and typically moves a centre by 0.1 eV, or by 0.3 for an early metal's d and 0.7 for a metal's p."}, "notes": ["The DFT code projects the states on free atoms' orbitals, made orthogonal by Löwdin's method, and our own script averages over energy, so counts and shares are approximate.", "A shell's centre is the mean energy of the middle 80% of its filled states, over all its element's atoms, and its marks are the means around their 10% and 90% points. Its count includes its share of the bonds, so a formally empty shell has one too.", "Energies are from the valence-band top, and states are counted down to −12 eV, or −17 for Tl 6s, Tl 6p, Hg 5d, Np 6d and I 5p. A shell may have gaps between its marks, so its centre is a mean and needn't be a level. Weight in a distant band can pull a mark far out, and the centre too.", "The U lowers the filled states of the shell that it acts on and raises the empty ones, so these figures depend on its size.", "In reality the 5f states of Np are much changed by spin–orbit coupling and by correlation, which are left out, so their figures are only a rough guide.", "The shares of the highest filled and the lowest empty state are means over any states that are degenerate with them. Those within 0.3 eV can differ, since a flatter band nearby can outweigh that state.", "The d shell of Np is wide enough to take in part of the neighbours' states, so its weight in the filled states can be too high.", "These states are calculated without spin–orbit coupling, which would split Hg 5d, I 5p and Tl 6p.", "The remaining notes are on the crystal's structure and ground state.", "The ground state's moments on neptunium are the spins alone, without the orbital moments that spin–orbit coupling brings. The real moments on neptunium, and their order, may be quite different, or they may vanish.", "r²SCAN+U can choose the wrong magnetic order, or give one to a crystal that really has none."], "caution": "Some of these results are doubtful; see the notes after them.", "structure": {"cell": {"a": 8.464, "c": 24.217}, "sites": [["Tl", "3a", 0, 0, 0], ["Tl", "3a", 0, 0, 0.4749], ["Hg", "3a", 0, 0, 0.1499], ["Np", "3a", 0, 0, 0.6517], ["I", "9b", 0.0361, 0.7302, 0.5787], ["I", "9b", 0.0608, 0.3612, 0.3896]], "relaxed_in": "r²SCAN+U (U = 1 eV on Np)", "starting_structure": "a calculated one from the Alexandria database"}, "values": {"filled_shells": {"Tl 6s": {"electrons_per_atom": 2.0, "centre_eV": -4.06, "lower_mark_eV": -4.9, "upper_mark_eV": -0.7}, "Tl 6p": {"electrons_per_atom": 0.9, "centre_eV": null, "lower_mark_eV": null, "upper_mark_eV": -1.0}, "Hg 5d": {"electrons_per_atom": 10.0, "centre_eV": -4.29, "lower_mark_eV": -4.4, "upper_mark_eV": -4.2}, "Np 6d": {"electrons_per_atom": 2.3, "centre_eV": null, "lower_mark_eV": null, "upper_mark_eV": -1.3}, "Np 5f": {"electrons_per_atom": 3.9, "centre_eV": -1.68, "lower_mark_eV": -2.1, "upper_mark_eV": -0.8}, "I 5p": {"electrons_per_atom": 5.2, "centre_eV": -1.48, "lower_mark_eV": -2.7, "upper_mark_eV": -0.6}}, "shares_within_0.3_eV_of_the_valence_band_top_percent": {"I 5p": 48, "Np 5f": 4, "Tl 6s": 3, "Np 6d": 2, "Tl 6p": 1, "the rest": 42}, "shares_within_0.3_eV_of_the_conduction_band_bottom_percent": {"Np 5f": 79, "I 5p": 18, "Tl 6p": 1, "the rest": 2}, "shares_of_the_highest_filled_state_percent": {"I 5p": 65, "Tl 6s": 8, "Np 5f": 1, "Np 6d": 1, "the rest": 25}, "shares_of_the_lowest_empty_state_percent": {"Np 5f": 82, "I 5p": 15, "Tl 6p": 1, "the rest": 1}, "other_spins_edge_below_the_valence_band_top_eV": 0.03, "other_spins_edge_above_the_conduction_band_bottom_eV": 1.0, "top_and_bottom_have_opposite_spins": false}, "ground_state": {"method": "r²SCAN+U", "program": "dft", "energy_above_hull_meV_per_atom": 115, "magnetic_order": "ferromagnetic", "kind_of_order_is_decided_in_this_method": false}, "notes_on_the_results": {"notes": ["Part of Tl 6p lies far down, among the s bands, which pull its lower mark down to −11.7 eV, and can pull its centre too, which comes out at −3.23 eV, so neither is given as a value.", "Part of Np 6d lies far down, among the s bands, which pull its lower mark down to −11.7 eV, and can pull its centre too, which comes out at −3.19 eV, so neither is given as a value.", "The rest of the states lies in shells that aren't named, such as most elements' outer s, or in no orbital, as between the atoms. At the valence-band top it is so large that the named shells are a poor description. Most metals' empty p shells aren't projected on, so their neighbours' counts and shares take in part of that weight.", "The remaining notes are on the crystal's structure and ground state.", "The crystal's relaxation moved far from the starting structure.", "The magnetic order is undecided, since the lowest states are too close to rank with confidence. The spins lie 8.5 Å or more apart and hardly couple, so they would be paramagnetic at all but the lowest temperatures.", "The electrons with a U may settle in several states, and this is the lowest that a search found in this cell."]}, "run_times": {"this_property": ["r²SCAN+U single point with density of states (10 atoms, 4×4×4 k-mesh, 8×8×8 k-mesh for the density of states, spin-polarised): 2.5 min on 16 vCPUs (Intel Xeon)."]}}